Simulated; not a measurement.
{"fragment": "RhH(PF3)2", "formula": "RhP2HF6", "face": "MnP-type RhSi(011)", "about": "Part of a network of reactions for the thermal atomic layer deposition of RhSi on itself. The slab was cut from the crystal at rev-vdW-DF2's lattice (a = 5.570, b = 3.107, c = 6.393 Å), and is 7.0 Å thick, with its lowest 50% of atoms held and Si outermost. In rev-vdW-DF2 it had the lowest surface energy of 38 endings of 9 low-index faces that aren't polar, each in its smallest cell, at chemical potentials midway between those of the film's equilibria with its two neighbouring solids. In rev-vdW-DF2's tests of this slab with Cl, CO and an adatom, a finer k-mesh than the energies' moved an energy of adsorption by up to 0.02 eV (1.2%), and more held layers by 0.05 eV (3.8%), where the percentages are of those energies' mean size. The film is taken to be this form of the crystal, though it may grow in another, or be amorphous.", "method": "Plane-wave PAW DFT. rev-vdW-DF2 made the structures and vibrations, from starts that learned potentials proposed, and r²SCAN+rVV10, optB88-vdW and RPBE are single points on those structures. optB88-vdW is close kin to rev-vdW-DF2, so their agreement shows little, and RPBE has no dispersion, so it binds large fragments too weakly. A star marks what is adsorbed. Each fragment is alone in its cell on a clean face, where a film that grows is crowded and rough. Energies are electronic, with no zero-point energy unless they say so. The slab is Rh48Si48, with its lowest 48 atoms held, in a cell of 1.58 nm² by 25 Å, with a dipole correction. Its k-mesh is 2×2 shifted for structures and 2×2 shifted for energies, which are extrapolated from a Gaussian smearing of 0.2 eV. Each energy had a search for lower electronic states. rev-vdW-DF2's also tested for a magnet, and the other methods have spin only where it found one. Free molecules and solids were relaxed in rev-vdW-DF2 too, in cells and meshes of their own, and each method has one cutoff for them and the slab. Atoms count as bonded within 1.22 times the sum of their covalent radii plus 0.1 Å, and hollows of different stacking aren't told apart. Wavenumbers are with the slab held still, so by the reduced mass the stretch of a bond to one of its atoms is too low, by up to about half where that atom is much the lighter.", "search": "The learned potential PET-MAD relaxed 112 starts, which were made by docking it at random sites. It then tried 96 changes to the lowest. Another learned potential relaxed 144 more starts. DFT relaxed 5 of the proposed structures.", "known_errors": ["Against 9 binding energies of H, O and small molecules on Ru, Rh and Ir, derived from measurements, the mean absolute error was 0.33 eV (29% of the mean size) in rev-vdW-DF2, 0.49 (43%) in r²SCAN+rVV10, 0.33 (29%) in optB88-vdW and 0.29 (25%) in RPBE. In rev-vdW-DF2, all of them were too strong. RPBE's error is mostly that of NH₃ and two alkanes, which it binds too weakly or not at all. In rev-vdW-DF2, 7 differences between them of over 0.2 eV (0.61 on average) were 25% off, and 100% had the right sign. So rev-vdW-DF2 missed our pass mark (0.2 eV and 25%, with differences under 50% off and 85% right in sign). Trends between faces are barely tested. No measured case had a halogen, a precursor or a large ligand, or was on Mo or a compound.", "In all 26 whole reactions that were checked against tabulated enthalpies (of metal halides, carbonyls and RuO₄), all four methods put the way from the gaseous precursor to the film too far uphill, by a mean 1.6 to 1.9 eV a molecule (47% to 57% of the mean size). Their spread doesn't show this error, and how it's shared among the steps is unknown.", "A random 75 early fragments were searched again, about three times as hard and from another seed. In rev-vdW-DF2 that found a state over 0.1 eV lower (3% of a mean formation energy) in 6 of them, by at most 0.8 eV. The larger ones among them had had about 50 to 65 starts on PET-MAD, where later ones have 112."], "first_starts_that_became_something_else_on_PET-MAD": {"RhH(PF2)(PF3)* + F*": 25, "RhH(PF)(PF3)* + 2 F*": 7, "RhH(PF3)* + PF3*": 2, "RhH(PF2)F(PF3)*": 2, "others": 6}, "formation_energy_eV": {"reaction": "Rh(solid) + 6 HF(g) + 2 PH3(g) → RhH(PF3)2* + 5.5 H2(g)", "rev-vdW-DF2": -5.87, "r²SCAN+rVV10": -6.66, "optB88-vdW": -6.17, "RPBE": -4.26, "range": "2.40 eV, 42% of their mean size (0.79 eV without RPBE)", "signs": "agree"}, "in_rev-vdW-DF2": {"bonded": "Rh to 2 Rh and 2 Si; H to 1 Si", "bonds_to_the_slab_Å": {"Rh1–Si(s)": [2.33, 2.42], "Rh1–Rh(s)": [2.79, 2.81], "H10–Si(s)": [1.68]}, "own_bonds_Å": {"Rh1–P3": 2.2, "F2–P3": 1.58, "P3–F4": 1.59, "P3–F5": 1.58, "Rh1–P7": 2.19, "F6–P7": 1.58, "P7–F8": 1.58, "P7–F9": 1.58, "Rh1–H10": 1.79}, "bader_charge_e": -0.8, "bader_charges_e": {"Rh1": -0.38, "F2": -0.8, "P3": 2.41, "F4": -0.81, "F5": -0.79, "F6": -0.79, "P7": 2.42, "F8": -0.8, "F9": -0.81}, "work_function_eV": {"clean": 4.84, "with_it": 5.17}, "d_band_centre_of_the_bonded_atoms_when_clean_eV": -2.06, "largest_move_of_a_slab_atom_Å": 0.22, "wavenumbers_cm-1": "25 27 31 32 36 53 74 122 142 171 178 197 228 272 284 341 344 351 356 479 493 536 787 804 809 813 818 845 1033 1424", "poses_and_their_eV_above_it_on_the_structures_mesh": [["Rh to 2 Rh and 2 Si; H to 1 Si", 0.0], ["Rh to 2 Rh and 2 Si; H to 1 Si", 0.04], ["Rh to 4 Rh and 2 Si; H to 1 Rh", 0.1]], "structure_Å": "Rh1 0.00 0.00 1.67; F2 2.59 -1.56 2.93; P3 1.84 -0.17 2.87; F4 3.10 0.72 2.53; F5 1.80 0.12 4.42; F6 -1.26 1.04 4.51; P7 -1.48 1.01 2.95; F8 -2.97 0.48 2.96; F9 -1.79 2.54 2.75; H10 -0.52 -1.71 1.85; Rh(s) 1.10 -0.50 -0.87; Rh(s) -1.52 0.44 -0.62; Si(s) -0.83 -1.74 0.20; Si(s) 0.50 1.70 0.16"}, "run_times": ["a search for a fragment's poses with the learned potential PET-MAD (106 atoms): 798 s on 16 vCPUs (AMD EPYC).", "relaxations with a learned potential, and not DFT (106 atoms): 38 s on one shared H100.", "rev-vdW-DF2 relaxation of a slab, 6 runs (96 to 106 atoms): 34 to 226 s each on 16 vCPUs (AMD EPYC, Intel Xeon).", "rev-vdW-DF2 single point on a slab, with a search for lower electronic states, 3 runs (96 to 106 atoms): 30 to 324 s each on 16 vCPUs (AMD EPYC).", "r²SCAN+rVV10 single point on a slab, with a search for lower electronic states, 2 runs (96 to 106 atoms): 138 to 169 s each on 16 vCPUs (AMD EPYC).", "optB88-vdW single point on a slab, with a search for lower electronic states, 2 runs (96 to 106 atoms): 26 to 40 s each on 16 vCPUs (AMD EPYC).", "RPBE single point on a slab, with a search for lower electronic states, 2 runs (96 to 106 atoms): 19 to 26 s each on 16 vCPUs (AMD EPYC).", "rev-vdW-DF2 force constants of an adsorbate by finite differences in the DFT code, 2 runs (106 atoms): 568 to 1,660 s each on 16 vCPUs (AMD EPYC, Intel Xeon)."]}